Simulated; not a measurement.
{"material": "amorphous SiO₂/largely crystalline HfO₂ with an oxide layer of 75% Li and 25% Ba", "family": "dipole layers between amorphous silica and largely crystalline hafnia", "design": {"dopant": "Li", "codopant": "Ba", "share": 25}, "added_cations_1e14_per_cm2": {"Ba": 1.81, "Li": 5.44}, "method": "Learned potentials made this structure. NEP89 quenched the two films, and PET-MAD relaxed them, and then, with every mass set to 25 u, melted the middle of the stack at 5000 K, held it at 3200 K for 4.5 ps, cooled it to 1400 K in 9 ps and then to 100 K, and relaxed it. r²SCAN at 500 eV (PAW, Γ point, dipole correction) then relaxed it for up to 12 steps, towards 0.12 eV/Å. Atoms tagged 0 stayed where the potentials put them, and those tagged 2 moved as one body. The undoped stacks' and crystalline oxides' values were calculated beforehand in the DFT code, with the same PAW files. A threshold shift is the vacuum step of a blank, which is the same stack with a layer of HfO₂, less this stack's.", "check_against_measurements": "This method missed its check: for six elements, differences between mean shifts were 0.32 V off, where 0.25 was allowed and predicting no change gives 0.44. That supports a large change's direction, and not its size. The other quantities are unchecked. No measured shift was compared for Ba. No measured shift was compared for Li.", "limits": "There is no silicon channel, gate metal or fixed charge, and the layer was put at the interface by hand. The potentials have no explicit long-range electrostatics. PET-MAD's energies favour large dipoles more than r²SCAN's do, so it probably exaggerates differences between layers. The slab's free faces can set its gap. The melt's height is fixed by an assumed volume for each oxide, which the added thickness mostly repeats.", "note": "This is one small glass. Its step scatters from glass to glass by 0.6 to 1.2 V, depending on the layer, so only the mean of many is a prediction. A state's shares are as the DFT code divides it among the atoms, and another division would give other shares.", "zero_of_the_shifts": "The blank only adds HfO₂ to HfO₂, which should shift nothing, yet its vacuum step lies 0.26 ± 0.05 V from that of the stack with no layer, for an unknown cause. So the zero of these shifts is unsure by about that much, and those from the blank were mostly more negative than the measured ones.", "threshold_shift_of_all_cells_V": {"mean": -1.077, "standard_error": 0.077, "cells": 126, "mean_from_the_stack_with_no_layer": -0.805}, "r2SCAN": {"vacuum_step_hafnia_less_silica_eV": -1.582, "slab_gap_eV": 2.506, "highest_filled_state_shares": {"Si": 0.03, "O": 0.95, "Hf": 0.0, "Li": 0.02, "Ba": 0.0}, "lowest_empty_state_shares": {"Si": 0.0, "O": 0.39, "Hf": 0.59, "Li": 0.01, "Ba": 0.0}, "threshold_shift_V": 0.056, "largest_force_left_eV_per_angstrom": 0.118, "dopants": {"Ba": {"effective_coordination_number": 5.41, "oxygen_bond_angstrom": 2.784, "share_of_its_oxygens_on_Si": 1.0, "share_of_its_oxygens_on_Hf": 0.36}, "Li": {"effective_coordination_number": 2.67, "oxygen_bond_angstrom": 1.952, "share_of_its_oxygens_on_Si": 0.62, "share_of_its_oxygens_on_Hf": 0.56}}, "Si_O_Si_bridges": 38, "oxygens_on_one_Si": 20, "O_O_bonds": 0}, "structure_from_the_learned_potentials": {"cell_angstrom": [10.5, 10.5, 28.0], "elements": "Si Si O O Si O Si O Si Si O O O O O O Si O O Si O O Si O O O O O Si O O O O Si O O Si Si O O Si O Si Si O O Si Si O O O O O O Si O O O O O O O Si O O Si O Si Si O O Si O O O Hf Hf O Hf Hf O Hf Hf O O O O O O Hf O O O O O O O O O Hf Hf O O O Hf Hf O O O Hf O O O O Hf O Hf O O Hf Hf O Hf Hf Hf Hf O O O O O Hf O Hf O O O O O Hf O O O Hf O Li Li Ba O O Li O Li O Ba Li Li", "tags": "1010111100011110001000011011000000011001111000111010100111000110000100011122122211121221221112212221211211121222212111221211212111222211212111221111111111111", "positions_angstrom": [[9.047, 4.038, 15.516], [3.743, 7.962, 6.155], [8.59, 0.462, 16.991], [6.683, 7.696, 8.05], [9.212, 10.201, 15.627], [1.269, 7.928, 9.45], [5.235, 8.391, 11.062], [2.719, 5.628, 9.231], [7.82, 4.75, 7.208], [2.595, 2.684, 7.484], [5.491, 1.182, 6.321], [6.37, 2.872, 11.874], [4.453, 1.323, 10.57], [1.791, 3.011, 14.173], [5.998, 9.698, 10.315], [7.615, 5.301, 8.726], [2.109, 6.927, 8.464], [10.08, 1.79, 8.32], [6.046, 6.963, 10.426], [6.416, 6.373, 8.934], [4.412, 10.348, 8.283], [3.906, 3.559, 7.803], [4.159, 0.345, 6.747], [8.594, 7.371, 13.352], [3.666, 8.481, 10.802], [9.396, 4.462, 7.044], [3.729, 2.908, 12.415], [3.228, 0.786, 14.005], [6.806, 7.455, 6.438], [1.114, 6.364, 7.332], [6.284, 1.548, 8.818], [2.072, 2.208, 8.92], [2.573, 7.153, 5.302], [4.028, 4.717, 8.924], [5.128, 5.672, 8.271], [10.182, 3.365, 10.176], [10.159, 7.543, 9.405], [6.64, 1.864, 7.252], [7.368, 5.939, 6.182], [3.337, 4.567, 16.935], [4.014, 4.709, 15.464], [1.178, 4.701, 11.744], [9.615, 7.038, 12.139], [9.496, 8.738, 6.51], [3.752, 9.564, 5.855], [1.523, 3.654, 6.811], [3.294, 2.389, 13.902], [0.542, 2.048, 9.602], [4.579, 4.042, 10.282], [0.493, 5.216, 5.115], [9.179, 5.47, 11.69], [6.892, 3.44, 6.975], [4.335, 3.176, 14.927], [9.544, 8.254, 8.071], [1.056, 6.641, 5.74], [10.344, 5.909, 9.505], [9.395, 7.966, 10.774], [0.658, 1.016, 10.784], [3.296, 7.754, 7.719], [2.926, 1.389, 6.594], [8.011, 1.134, 6.855], [9.782, 0.628, 14.49], [4.891, 2.78, 11.302], [10.473, 7.84, 5.558], [5.292, 7.533, 5.822], [9.605, 1.288, 6.826], [10.063, 10.273, 6.445], [5.322, 0.42, 9.51], [0.107, 3.94, 6.107], [7.954, 8.522, 5.968], [10.096, 2.412, 5.718], [10.418, 4.853, 10.757], [5.866, 2.222, 19.259], [0.817, 0.592, 17.4], [1.879, 4.043, 21.068], [8.599, 0.542, 22.45], [7.021, 2.218, 17.366], [4.597, 7.548, 20.875], [3.352, 0.544, 22.46], [6.013, 2.294, 21.35], [8.318, 5.539, 18.703], [1.565, 9.184, 17.467], [1.168, 4.996, 13.753], [9.85, 4.046, 20.864], [7.908, 2.884, 15.686], [9.849, 0.545, 20.868], [4.648, 2.297, 22.826], [3.214, 9.668, 18.507], [4.598, 0.548, 20.872], [0.766, 5.794, 21.35], [0.466, 2.379, 19.259], [8.244, 7.459, 17.158], [3.031, 5.42, 14.369], [9.847, 7.545, 20.865], [1.878, 7.546, 21.07], [5.886, 0.519, 17.196], [9.896, 2.297, 22.824], [7.456, 9.295, 22.874], [7.456, 5.79, 22.879], [7.021, 9.256, 17.505], [6.013, 9.294, 21.352], [6.029, 3.955, 17.454], [2.618, 7.521, 17.346], [2.206, 2.294, 22.885], [9.354, 7.343, 18.903], [9.799, 0.664, 18.71], [3.243, 5.761, 19.196], [2.207, 9.295, 22.884], [0.308, 6.232, 15.195], [3.351, 7.544, 22.462], [7.128, 0.544, 21.058], [4.598, 4.052, 20.874], [1.878, 0.544, 21.072], [8.465, 9.284, 18.929], [0.765, 2.294, 21.353], [8.519, 2.354, 18.68], [6.673, 5.9, 17.187], [5.703, 5.928, 19.062], [9.897, 9.29, 22.824], [8.602, 7.541, 22.451], [9.746, 4.078, 18.762], [7.455, 2.292, 22.873], [4.538, 0.659, 18.807], [4.18, 7.496, 18.716], [0.764, 9.293, 21.353], [9.223, 7.305, 15.265], [7.128, 4.044, 21.06], [7.913, 9.228, 15.396], [8.172, 5.476, 15.615], [0.454, 8.993, 19.077], [7.125, 7.542, 21.066], [3.351, 4.044, 22.461], [9.897, 5.792, 22.821], [8.601, 4.042, 22.449], [5.66, 7.719, 17.216], [0.647, 7.064, 12.602], [4.648, 5.795, 22.836], [3.388, 2.274, 18.552], [2.205, 5.795, 22.881], [4.325, 4.109, 18.715], [10.349, 8.985, 16.064], [0.347, 5.875, 19.088], [4.65, 9.297, 22.83], [6.011, 5.792, 21.357], [10.057, 3.954, 16.804], [4.4, 9.775, 13.46], [2.097, 7.699, 11.378], [6.268, 5.832, 13.008], [5.528, 8.326, 12.64], [5.739, 9.316, 19.224], [1.091, 1.23, 14.47], [9.789, 3.956, 14.091], [2.008, 5.796, 17.73], [5.398, 5.584, 15.542], [8.785, 2.014, 12.457], [1.719, 2.194, 17.813], [2.527, 0.55, 10.819]]}, "structure_after_r2SCAN": {"cell_angstrom": [10.5, 10.5, 28.0], "elements": "Si Si O O Si O Si O Si Si O O O O O O Si O O Si O O Si O O O O O Si O O O O Si O O Si Si O O Si O Si Si O O Si Si O O O O O O Si O O O O O O O Si O O Si O Si Si O O Si O O O Hf Hf O Hf Hf O Hf Hf O O O O O O Hf O O O O O O O O O Hf Hf O O O Hf Hf O O O Hf O O O O Hf O Hf O O Hf Hf O Hf Hf Hf Hf O O O O O Hf O Hf O O O O O Hf O O O Hf O Li Li Ba O O Li O Li O Ba Li Li", "tags": "1010111100011110001000011011000000011001111000111010100111000110000100011122122211121221221112212221211211121222212111221211212111222211212111221111111111111", "positions_angstrom": [[9.118, 4.049, 15.356], [3.743, 7.962, 6.155], [8.705, 0.517, 16.822], [6.683, 7.696, 8.05], [9.315, 10.222, 15.478], [1.281, 7.943, 9.442], [5.266, 8.404, 11.051], [2.717, 5.625, 9.226], [7.82, 4.75, 7.208], [2.595, 2.684, 7.484], [5.491, 1.182, 6.321], [6.38, 2.895, 11.844], [4.47, 1.31, 10.563], [1.862, 3.03, 14.176], [6.034, 9.69, 10.277], [7.615, 5.301, 8.726], [2.109, 6.927, 8.464], [10.08, 1.79, 8.32], [6.054, 6.966, 10.421], [6.416, 6.373, 8.934], [4.412, 10.348, 8.283], [3.906, 3.559, 7.803], [4.159, 0.345, 6.747], [8.626, 7.39, 13.275], [3.701, 8.504, 10.789], [9.396, 4.462, 7.044], [3.719, 2.867, 12.369], [3.277, 0.797, 14.04], [6.806, 7.455, 6.438], [1.114, 6.364, 7.332], [6.284, 1.548, 8.818], [2.072, 2.208, 8.92], [2.573, 7.153, 5.302], [4.028, 4.717, 8.924], [5.128, 5.672, 8.271], [10.187, 3.381, 10.139], [10.175, 7.554, 9.385], [6.64, 1.864, 7.252], [7.368, 5.939, 6.182], [3.416, 4.633, 16.776], [4.105, 4.75, 15.314], [1.221, 4.701, 11.671], [9.652, 7.048, 12.08], [9.496, 8.738, 6.51], [3.752, 9.564, 5.855], [1.523, 3.654, 6.811], [3.352, 2.398, 13.883], [0.546, 2.059, 9.592], [4.577, 4.043, 10.279], [0.493, 5.216, 5.115], [9.209, 5.487, 11.641], [6.892, 3.44, 6.975], [4.44, 3.2, 14.838], [9.544, 8.254, 8.071], [1.056, 6.641, 5.74], [10.355, 5.925, 9.474], [9.413, 7.996, 10.745], [0.66, 1.047, 10.794], [3.296, 7.754, 7.719], [2.926, 1.389, 6.594], [8.011, 1.134, 6.855], [9.908, 0.599, 14.314], [4.902, 2.774, 11.278], [10.473, 7.84, 5.558], [5.292, 7.533, 5.822], [9.605, 1.288, 6.826], [10.063, 10.273, 6.445], [5.33, 0.41, 9.5], [0.107, 3.94, 6.107], [7.954, 8.522, 5.968], [10.096, 2.412, 5.718], [10.442, 4.864, 10.714], [5.952, 2.258, 19.082], [0.933, 0.65, 17.207], [1.958, 4.101, 20.884], [8.677, 0.6, 22.266], [7.101, 2.266, 17.195], [4.676, 7.605, 20.69], [3.43, 0.602, 22.275], [6.091, 2.351, 21.165], [8.412, 5.589, 18.54], [1.671, 9.239, 17.302], [1.243, 5.005, 13.67], [9.928, 4.104, 20.679], [7.974, 2.902, 15.501], [9.927, 0.603, 20.683], [4.726, 2.355, 22.642], [3.309, 9.698, 18.374], [4.676, 0.606, 20.687], [0.844, 5.852, 21.165], [0.562, 2.439, 19.069], [8.306, 7.497, 17.001], [3.138, 5.431, 14.194], [9.925, 7.603, 20.68], [1.957, 7.604, 20.885], [5.974, 0.566, 17.016], [9.975, 2.354, 22.639], [7.535, 9.353, 22.689], [7.534, 5.848, 22.694], [7.106, 9.303, 17.328], [6.091, 9.352, 21.167], [6.123, 4.004, 17.302], [2.724, 7.588, 17.143], [2.284, 2.352, 22.701], [9.451, 7.402, 18.725], [9.913, 0.731, 18.52], [3.332, 5.836, 19.02], [2.285, 9.352, 22.7], [0.403, 6.247, 15.121], [3.429, 7.602, 22.277], [7.206, 0.602, 20.874], [4.676, 4.109, 20.69], [1.956, 0.602, 20.887], [8.555, 9.334, 18.748], [0.844, 2.352, 21.169], [8.603, 2.413, 18.5], [6.752, 5.949, 17.023], [5.788, 5.985, 18.889], [9.976, 9.348, 22.64], [8.68, 7.598, 22.266], [9.829, 4.132, 18.584], [7.533, 2.349, 22.688], [4.62, 0.715, 18.619], [4.267, 7.571, 18.534], [0.843, 9.351, 21.168], [9.316, 7.315, 15.144], [7.207, 4.102, 20.875], [8.008, 9.269, 15.249], [8.259, 5.49, 15.48], [0.55, 9.073, 18.907], [7.203, 7.6, 20.882], [3.429, 4.102, 22.276], [9.975, 5.849, 22.636], [8.679, 4.099, 22.264], [5.741, 7.775, 17.04], [0.683, 7.069, 12.54], [4.726, 5.853, 22.651], [3.478, 2.326, 18.348], [2.283, 5.852, 22.696], [4.402, 4.172, 18.54], [10.433, 9.003, 15.943], [0.438, 5.933, 18.904], [4.728, 9.354, 22.646], [6.089, 5.85, 21.173], [10.132, 3.951, 16.635], [4.454, 9.782, 13.439], [2.126, 7.763, 11.355], [6.352, 5.805, 12.885], [5.588, 8.353, 12.618], [5.832, 9.376, 19.048], [1.191, 1.213, 14.361], [9.864, 3.978, 13.938], [2.101, 5.875, 17.541], [5.484, 5.625, 15.388], [8.822, 1.977, 12.358], [1.801, 2.28, 17.582], [2.534, 0.622, 10.824]]}, "run_times": ["melt and quench of 2 cells with the learned potential PET-MAD, 64 runs (157 atoms): 1,957 to 4,808 s each on 4 vCPUs (AMD EPYC, Intel Xeon).", "r²SCAN relaxation, 126 runs (157 atoms): 85 to 944 s each on 16 vCPUs (AMD EPYC, Intel Xeon).", "HSE06 single point, 4 runs (157 atoms): 383 to 562 s each on 16 vCPUs (AMD EPYC)."]}